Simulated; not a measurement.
{"film": "amorphous In–Zn oxide (In:Zn = 1:3)", "defect": "one added H", "method": "Plane-wave PAW DFT in VASP 6.6.1, with the potentials In_d, Ga_d_GW, Zn, O and H, at 450 eV, in a periodic amorphous cell of about 72 metal atoms, made self-consistent at the one k-point (¼, ¼, ¼). Each run begins with a rough one in PBEsol, which in a charged cell gives a BRMIX warning, as it starts from neutral atoms. Every run is a single point at a structure that r²SCAN relaxed in our DFT code, in a cell that a learned potential had quenched. A defect's structure is a minimum from a search about one site. It needn't be the lowest there, nor its charge the stable one. The cell has one defect for about 100 O, and a uniform background cancels any charge. Its O are matched to the perfect film's by the least movement, which also names any vacant site, and a distance from the defect is from the nearest of that site and its H. r²SCAN and LAK are meta-GGAs, and HSE06 is a screened hybrid. A quadrupole coupling, as NMR sees it, is C_Q = eQV_zz/h, where V_zz is the largest principal value in size of the electric field gradient at the nucleus, with the atoms at rest and no spin. η is that tensor's asymmetry, from 0 to 1, and near 1 the sign of C_Q means little. Q is 2.85783 for ²H, −25.58 for ¹⁷O, 772 for ¹¹⁵In, 107 for ⁷¹Ga and 122 for ⁶⁷Zn, in mb (Pyykkö, Mol. Phys. 116, 1328, 2018), the last good to 8%. The cores are frozen, so their polarisation is left out. The atoms described are any H, any hydroxyl's O, the nearest metal to any H on metal and, where electrons are trapped, the nearby metal or pair of metals whose spheres gain most s electrons in r²SCAN. Beside an H, those must also match the metals that hold the electrons in our DFT code. If that leaves no O or no metal, the most changed one is added, which is that within 4 Å whose 1s level the defect moves most, up or down. In, Ga and Zn count as bonded to O within 2.65, 2.35 and 2.5 Å, and to H within 2.45, 2.2 and 2.25, and H to O within 1.3.", "film's_making": "The film is modelled by 7 cubic, periodic and stoichiometric cells of 153 atoms, with no surface and no hydrogen of their own. A learned potential cooled each from a melt, at 30 K/ps from 1,900 to 700 K, at no pressure. Most compositions were cooled more slowly, but those like this one then tend to crystallise. 3 more of this film's cells were dropped for beginning to crystallise. r²SCAN relaxed the cells to zero pressure, though a cube keeps a shear stress of about 1 GPa, and aged them: it put a vacancy (neutral, and +2) or a proton at each O, or a hydride beside each metal atom, relaxed, undid that and relaxed again, and kept any form that was over 0.04 eV lower with no O–O or metal–metal bond. A wider search can still find lower ones. A sputtered or ALD film isn't made so, and its structure may differ.", "known_errors": "Against PySCF's r²SCAN with all electrons in 11 small molecules, the gradients at In, Ga and Zn were on average 10 to 12% too small with the usual potentials, and 2 to 4% with semicore ones, which free the next s and p shells. With either they were about 4% too small at O, and 3% too large at H. In four cells of amorphous InGaZnO₄, semicore potentials raised In's by 10%, Ga's by 9% and Zn's by 4%. No value here is corrected for that. In five defects' cells with the usual potentials, a cutoff of 600 eV or four k-points moved an element's in r²SCAN by under 1% on average. No larger cell was tried, and no second code has repeated a film.", "lab_check": "Against seven measured couplings of Zn, Ga and O in crystalline oxides and hydroxides, r²SCAN's median miss was 20%, which misses our bar of 15%, LAK's 20% and HSE06's 18%. r²SCAN's were 20 to 26% too small at three Ga, 43% at the one Zn, and up to 17% too large at three O. With semicore potentials, which we tried afterwards, its median miss was 18%. We found none at In or H, or in a film.", "series": "Quadrupole couplings: added H atoms in amorphous In–Zn oxide (In:Zn = 1:3)", "cell": {"name": "cell 6, site 74", "atoms_with_no_defect": "In18 Zn54 O81", "side_Å": 12.46, "film's_density_g/cm³": 6.03}, "charge": "+1", "hydrogen_is": "a hydroxyl", "atoms_within_4_Å_of_the_defect_or_described_below,_by_their_numbers_in_this_cell,_xyz_in_Å": "H 153: 0.00 0.00 0.00; O 85: 0.46 0.87 -0.12; O 151: -0.76 -1.57 0.57; Zn 68: 0.38 1.45 1.81; O 145: -1.64 -0.02 -1.77; Zn 34: -0.63 1.64 -1.69; Zn 65: -2.46 -0.73 -0.18; Zn 47: 0.82 -2.45 -0.14; In 15: 2.06 0.41 -1.56; O 137: 1.31 -1.54 -1.93; O 74: -1.37 0.78 2.55; Zn 50: -0.49 -1.38 -2.67; In 9: -0.75 -1.33 2.66; O 139: 1.24 -0.03 2.85; O 143: 3.33 0.12 0.18; O 75: 0.87 1.64 -2.98; O 124: -3.64 0.65 0.61; O 129: -1.86 2.99 -1.35; O 79: 1.40 3.10 1.73; Zn 32: 3.12 0.14 2.22; O 115: 2.54 -2.91 0.52", "nuclei": [{"nucleus": "²H of atom 153", "is": "a hydroxyl's H", "neighbours_(and_how_many_O_each_metal_has)": "nearest O at 0.990 and 1.84 Å; its O has Zn at 2.02 Å (4 O), Zn at 2.06 Å (4 O), In at 2.20 Å (5 O)", "C_Q_MHz": {"r²SCAN": 0.22, "LAK": 0.219, "HSE06": 0.221}, "η": {"r²SCAN": 0.05, "LAK": 0.06, "HSE06": 0.05}}, {"nucleus": "¹⁷O of atom 85", "is": "a hydroxyl's O", "neighbours_(and_how_many_O_each_metal_has)": "Zn at 2.02 Å (4 O), Zn at 2.06 Å (4 O), In at 2.20 Å (5 O); H at 0.990 Å", "from_the_defect_Å": 0.99, "in_the_perfect_film": "Zn at 1.95 Å (4 O), Zn at 1.96 Å (4 O), In at 2.10 Å (5 O), Zn at 2.14 Å (4 O)", "moved_from_there_Å": 0.79, "in_the_perfect_film_in_r²SCAN": {"C_Q_MHz": -2.46, "η": 0.43}, "C_Q_MHz": {"r²SCAN": -4.82, "LAK": -5.19, "HSE06": -4.84}, "η": {"r²SCAN": 0.81, "LAK": 0.71, "HSE06": 0.83}}, {"nucleus": "⁶⁷Zn of atom 34", "is": "the most changed metal within 4 Å", "neighbours": "O at 1.86, 1.94, 1.97 and 2.06 Å; nearest metal In at 2.96 Å", "from_the_defect_Å": 2.44, "in_the_perfect_film": "O at 1.88, 1.94, 1.95 and 2.04 Å; nearest metal In at 2.90 Å", "moved_from_there_Å": 0.08, "in_the_perfect_film_in_r²SCAN": {"C_Q_MHz": 16.6, "η": 0.84}, "C_Q_MHz": {"r²SCAN": 24.9, "LAK": 25.3, "HSE06": 25.6}, "η": {"r²SCAN": 0.68, "LAK": 0.67, "HSE06": 0.7}}], "other_atoms_within_4_Å": {"columns": "the atom (and its neighbours), its distance from the defect in Å, C_Q in MHz in the perfect film in r²SCAN, the same here in r²SCAN, LAK and HSE06, and η here in r²SCAN", "rows": ["O 151 (InZn2, was In2Zn2) 1.84 3.58 3.20 3.00 3.32 0.68", "Zn 68 (4 O) 2.35 -18.5 -18.4 -18.8 -19.5 0.40", "O 145 (Zn4) 2.41 -1.68 -1.86 -1.77 -1.92 0.73", "Zn 65 (4 O) 2.58 25.0 23.6 24.0 23.9 0.39", "Zn 47 (4 O) 2.59 -27.6 -24.2 -24.5 -25.0 0.83", "In 15 (5 O) 2.62 -154 204 200 215 0.77", "O 137 (InZn3) 2.79 -1.82 -1.62 -1.52 -1.80 0.31", "O 74 (In2Zn2) 2.99 2.86 2.76 2.55 2.87 0.57", "Zn 50 (4 O) 3.05 11.9 12.3 12.6 12.6 0.95", "In 9 (6 O) 3.07 239 240 238 252 0.87", "O 139 (InZn3) 3.11 -1.89 -1.73 -1.67 -1.74 0.13", "O 143 (In2Zn2) 3.33 1.96 2.40 2.29 2.54 0.59", "O 75 (InZn3) 3.51 2.25 2.22 2.16 2.31 0.40", "O 124 (InZn3) 3.75 1.73 1.64 1.53 1.72 0.47", "O 129 (Zn4) 3.77 -1.47 -1.43 -1.32 -1.51 0.78", "O 79 (Zn4) 3.81 -1.49 -2.08 -1.97 -2.15 0.29", "Zn 32 (4 O) 3.83 15.3 15.9 16.2 16.1 0.74", "O 115 (In2Zn2) 3.90 0.63 0.40 0.44 0.42 0.57"]}, "run_times": ["r²SCAN ground state, with core levels and field gradients, in VASP, 2 runs (153 to 154 atoms): 536 to 588 s each on 16 vCPUs (Intel Xeon).", "LAK ground state, with core levels and field gradients, in VASP (154 atoms): 590 s on 16 vCPUs (AMD EPYC).", "HSE06 ground state, with core levels and field gradients, in VASP (154 atoms): 2,338 s on 16 vCPUs (AMD EPYC)."]}